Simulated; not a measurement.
{"formula": "Y2Te4O11", "space_group": "C2/c", "property": "Bader charges", "method": {"name": "r²SCAN, with Bader's analysis of the density", "program": "our DFT code", "known_error": "In our tests on over 100 crystals, our DFT code's and VASP's mean charges of an element differed by 0.01 e in the median, and by about 0.3 e at most, in perchlorates, where our DFT code's match a calculation with all the electrons."}, "notes": ["A Bader charge is not an oxidation state: in a salt it's usually smaller, and in an alloy it also counts how the atoms share the space.", "Our own script averages the atoms' charges, and gives any maximum of the density on a bond between two like atoms of a non-metal or metalloid to those atoms.", "The values leave out spin–orbit coupling.", "The remaining notes are on the crystal's structure and ground state.", "The gap in r²SCAN is typically 20 to 30% too narrow, by our tests."], "structure": {"cell": {"a": 12.41, "b": 5.129, "c": 16.137, "beta": 105.62}, "sites": [["Y", "8f", 0.1188, 0.2487, 0.0367], ["Te", "8f", 0.121, 0.2206, 0.6985], ["Te", "8f", 0.1287, 0.2194, 0.3744], ["O", "4e", 0, 0.652, 0.25], ["O", "8f", 0.0242, 0.0813, 0.5959], ["O", "8f", 0.0707, 0.3906, 0.4553], ["O", "8f", 0.1464, 0.4444, 0.1671], ["O", "8f", 0.2075, 0.0448, 0.9465], ["O", "8f", 0.2468, 0.0642, 0.6263]], "relaxed_in": "r²SCAN", "starting_structure": "a calculated one from the Materials Project"}, "values": {"mean_charges_e": {"Y": 2.33, "Te": 2.36, "O": -1.28}, "mean_basin_volumes_Å3": {"Y": 12.0, "Te": 17.5, "O": 13.9}}, "ground_state": {"method": "r²SCAN", "program": "our DFT code", "energy_above_hull_meV_per_atom": 0, "magnetic_order": "none"}, "run_times": {"this_property": ["Our DFT code, r²SCAN single point with Bader charges (34 atoms, 108 k-points): 30 s on 16 vCPUs (AMD EPYC)."]}}